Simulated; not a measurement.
{"formula": "TiO2", "space_group": "P4_2/mnm", "property": "the elastic constants, and the bulk, shear and Young's moduli", "method": {"name": "small strains, starting from the crystal as relaxed in r²SCAN+rVV10", "program": "our DFT code", "run_in": "r²SCAN+rVV10", "as_run": ["Our DFT code strained the relaxed crystal, in r²SCAN+rVV10."], "in_general": "The cell is strained slightly along each independent direction, its atoms are relaxed, and the elastic constants are read from the stresses, in the ground state's own method and magnetic order. The moduli are Hill's means for a dense polycrystal at 0 K. They say how a perfect crystal gives at first, and nothing of when it yields or breaks. Our DFT code, VASP or ABINIT gives the forces and stresses, and our own scripts fit the constants to them. Outside our DFT code they also relax the atoms, and they correct VASP's stress for its cutoff."}, "notes": ["Our DFT code strained the relaxed crystal, in r²SCAN+rVV10."], "caution": "Some of these results are doubtful; see the notes after them.", "structure": {"cell": {"a": 4.584, "c": 2.951}, "sites": [["Ti", "2a", 0, 0, 0], ["O", "4f", 0.3043, 0.3043, 0]], "relaxed_in": "r²SCAN+rVV10", "starting_structure": "a measured one from the Crystallography Open Database"}, "values": {"bulk_modulus_in_GPa": 241, "shear_modulus_in_GPa": 119, "Young's_modulus_in_GPa": 305}, "notes_on_the_results": {"notes": ["Elastic constants in GPa (atoms relaxed under strains of about 1%, x along a and y in the plane of a and b): C₁₁ = 294, C₁₂ = 209, C₁₃ = 169, C₃₃ = 522, C₄₄ = 129, C₆₆ = 242.", "A polycrystal, by Hill's mean: bulk modulus 241 GPa, shear modulus 119 GPa, Young's modulus 305 GPa, Poisson's ratio 0.29. The crystal is so anisotropic that the mean is only a rough guide, since Reuss's and Voigt's bounds put the shear modulus between 99.4 and 138 GPa."]}, "run_times": {"this_calculation": ["Our DFT code, r²SCAN+rVV10 relaxation in a fixed cell for the elastic constants, 2 runs (6 atoms, 300 k-points, 4 steps): 21 to 23 s each on 16 vCPUs (Intel Xeon).", "Our DFT code, r²SCAN+rVV10 relaxation in a fixed cell for the elastic constants, 3 runs (6 atoms, 300 k-points): from 5 s (1 step) to 18 s (3 steps) on 4 vCPUs, summing to 37 s.", "Together these used 14 vCPU-minutes."]}}